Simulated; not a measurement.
{"material": "amorphous Sc₀.₆La₀.₄O₁.₅ on 4H-SiC", "family": "amorphous insulators on GaN and silicon carbide", "design": {"channel": "4H-SiC", "host": "Sc", "guest": "La", "share": 0.4, "nitrogen": 0}, "what": "one periodic stack of amorphous Sc₀.₆La₀.₄O₁.₅ and 4H-SiC(0001), with two interfaces", "formula": "La15Sc23C120H24O69Si120", "method": "Quenched from the melt with the learned potential PET-MAD, and partly relaxed in r²SCAN with the channel's inner planes held. The barriers use this stack's line-up, HSE06 edges for the channel, and dielectric-dependent PBE0 edges for the vibrating glass. The channel is two mirrored halves, whose backs are capped with hydrogen and face each other across a gap.", "check_against_measurements": {"summary": "Barriers for holes were compared with 18 photoemission values from three groups, mostly of simple oxides on GaN. A change of insulator within one group's values was 0.63 eV off, against 1.03 eV for predicting no change, but among the metal oxides alone it was hardly better than predicting no change. Barriers for electrons failed the same check (1.6 eV off, no better than no change), and oxynitrides, the interface's own dipole and the other properties are unchecked.", "properties": {"barrier for holes": {"bar": "missed, with an error in a change of 0.63 eV, where 0.5 was allowed and predicting no change gives 1.03", "least_change_taken_as_resolved": "0.65 eV"}}, "failed": {"barrier for electrons": "an error in a change of 1.63 eV, against a bar of 0.50 and 1.60 for predicting no change"}}, "known_limit": "Against 12 measured cases on GaN and SiC, ten of this method's conduction edges were within about 0.8 eV, as often high as low. MgO's was about 3 eV too low, and that of an oxide of Al and Ti 1.5 eV too high. So a change in the barrier for electrons between insulators was no better than predicting none.", "caveats": ["By our own rule, a cell is partly crystallised if its cations' strongest Bragg peak is over half a perfect crystal's. Glassy ones have 0.15 to 0.4 of it, and some lie between.", "The hybrid's gaps of these glasses can miss those of real films by about 2 eV either way. Silica's is 9.9 eV against a measured 8.9 (Afanas'ev and Stesmans, 2000), and MgO's barriers on GaN are 2.3 eV for holes and 0.1 for electrons, against a measured 1.2 and 2.8 (Supardan and colleagues, 2019)."], "quench_ps": 13.8, "partly_crystallised": false, "strongest_bragg_peak_of_the_cations": 0.343, "barriers_ev": {"electrons": 0.709, "holes": 1.773}, "r2scan_gap_at_one_k_point_ev": 1.324, "largest_force_left_ev_angstrom": 0.068, "structure_from_learned_potential": {"lattice_angstrom": [[9.228, 5.328, 0.0], [-9.228, 5.328, 0.0], [0.0, 0.0, 45.961]], "sites_fractional": [["Si", 0.9979, 0.5001, 0.5965], ["Si", 0.1666, 0.8364, 0.5958], ["Si", 0.9995, 0.0014, 0.597], ["Si", 0.168, 0.3352, 0.5977], ["Si", 0.3346, 0.6665, 0.596], ["Si", 0.3337, 0.1682, 0.5963], ["Si", 0.4998, 0.5032, 0.5967], ["Si", 0.6651, 0.8351, 0.5971], ["Si", 0.4987, 0.0013, 0.5964], ["Si", 0.6658, 0.3341, 0.5937], ["Si", 0.8315, 0.6676, 0.5976], ["Si", 0.8308, 0.1688, 0.598], ["C", 0.1664, 0.6675, 0.583], ["C", 0.3333, 0.0021, 0.5822], ["C", 0.1662, 0.1677, 0.5829], ["C", 0.3328, 0.4998, 0.5822], ["C", 0.4999, 0.8345, 0.5825], ["C", 0.4992, 0.3358, 0.5825], ["C", 0.6663, 0.6689, 0.5829], ["C", 0.8324, 0.0022, 0.5836], ["C", 0.6664, 0.1672, 0.5822], ["C", 0.8333, 0.5028, 0.5824], ["C", 0.9982, 0.8339, 0.5827], ["C", 0.9994, 0.3333, 0.5835], ["Si", 0.1666, 0.6667, 0.5418], ["Si", 0.3332, 0.0003, 0.5415], ["Si", 0.1663, 0.1668, 0.5419], ["Si", 0.333, 0.4997, 0.5416], ["Si", 0.5001, 0.8334, 0.5417], ["Si", 0.4999, 0.3337, 0.5414], ["Si", 0.6666, 0.6673, 0.5419], ["Si", 0.8331, 0.0005, 0.5421], ["Si", 0.6669, 0.1669, 0.5414], ["Si", 0.8331, 0.5004, 0.5414], ["Si", 0.9994, 0.8333, 0.5418], ["Si", 0.9999, 0.333, 0.5422], ["C", 0.1667, 0.5, 0.5279], ["C", 0.3333, 0.8333, 0.5279], ["C", 0.1667, 1.0, 0.5279], ["C", 0.3333, 0.3333, 0.5279], ["C", 0.5, 0.6667, 0.5279], ["C", 0.5, 0.1667, 0.5279], ["C", 0.6667, 0.5, 0.5279], ["C", 0.8333, 0.8333, 0.5279], ["C", 0.6667, 1.0, 0.5279], ["C", 0.8333, 0.3333, 0.5279], ["C", 0.0, 0.6667, 0.5279], ["C", 0.0, 0.1667, 0.5279], ["Si", 0.1667, 0.5, 0.4867], ["Si", 0.3333, 0.8333, 0.4867], ["Si", 0.1667, 1.0, 0.4867], ["Si", 0.3333, 0.3333, 0.4867], ["Si", 0.5, 0.6667, 0.4867], ["Si", 0.5, 0.1667, 0.4867], ["Si", 0.6667, 0.5, 0.4867], ["Si", 0.8333, 0.8333, 0.4867], ["Si", 0.6667, 1.0, 0.4867], ["Si", 0.8333, 0.3333, 0.4867], ["Si", 0.0, 0.6667, 0.4867], ["Si", 0.0, 0.1667, 0.4867], ["C", 0.1667, 0.6667, 0.473], ["C", 0.3333, 0.0, 0.473], ["C", 0.1667, 0.1667, 0.473], ["C", 0.3333, 0.5, 0.473], ["C", 0.5, 0.8333, 0.473], ["C", 0.5, 0.3333, 0.473], ["C", 0.6667, 0.6667, 0.473], ["C", 0.8333, 0.0, 0.473], ["C", 0.6667, 0.1667, 0.473], ["C", 0.8333, 0.5, 0.473], ["C", 0.0, 0.8333, 0.473], ["C", 0.0, 0.3333, 0.473], ["Si", 0.1667, 0.6667, 0.4319], ["Si", 0.3333, 0.0, 0.4319], ["Si", 0.1667, 0.1667, 0.4319], ["Si", 0.3333, 0.5, 0.4319], ["Si", 0.5, 0.8333, 0.4319], ["Si", 0.5, 0.3333, 0.4319], ["Si", 0.6667, 0.6667, 0.4319], ["Si", 0.8333, 0.0, 0.4319], ["Si", 0.6667, 0.1667, 0.4319], ["Si", 0.8333, 0.5, 0.4319], ["Si", 0.0, 0.8333, 0.4319], ["Si", 0.0, 0.3333, 0.4319], ["C", 1.0, 0.5, 0.4183], ["C", 0.1667, 0.8333, 0.4183], ["C", 0.0, 0.0, 0.4183], ["C", 0.1667, 0.3333, 0.4183], ["C", 0.3333, 0.6667, 0.4183], ["C", 0.3333, 0.1667, 0.4183], ["C", 0.5, 0.5, 0.4183], ["C", 0.6667, 0.8333, 0.4183], ["C", 0.5, 1.0, 0.4183], ["C", 0.6667, 0.3333, 0.4183], ["C", 0.8333, 0.6667, 0.4183], ["C", 0.8333, 0.1667, 0.4183], ["Si", 1.0, 0.5, 0.3771], ["Si", 0.1667, 0.8333, 0.3771], ["Si", 0.0, 0.0, 0.3771], ["Si", 0.1667, 0.3333, 0.3771], ["Si", 0.3333, 0.6667, 0.3771], ["Si", 0.3333, 0.1667, 0.3771], ["Si", 0.5, 0.5, 0.3771], ["Si", 0.6667, 0.8333, 0.3771], ["Si", 0.5, 1.0, 0.3771], ["Si", 0.6667, 0.3333, 0.3771], ["Si", 0.8333, 0.6667, 0.3771], ["Si", 0.8333, 0.1667, 0.3771], ["C", 0.1667, 0.6667, 0.3634], ["C", 0.3333, 0.0, 0.3634], ["C", 0.1667, 0.1667, 0.3634], ["C", 0.3333, 0.5, 0.3634], ["C", 0.5, 0.8333, 0.3634], ["C", 0.5, 0.3333, 0.3634], ["C", 0.6667, 0.6667, 0.3634], ["C", 0.8333, 0.0, 0.3634], ["C", 0.6667, 0.1667, 0.3634], ["C", 0.8333, 0.5, 0.3634], ["C", 0.0, 0.8333, 0.3634], ["C", 0.0, 0.3333, 0.3634], ["H", 0.1667, 0.6667, 0.3401], ["H", 0.3333, 0.0, 0.3401], ["H", 0.1667, 0.1667, 0.3401], ["H", 0.3333, 0.5, 0.3401], ["H", 0.5, 0.8333, 0.3401], ["H", 0.5, 0.3333, 0.3401], ["H", 0.6667, 0.6667, 0.3401], ["H", 0.8333, 0.0, 0.3401], ["H", 0.6667, 0.1667, 0.3401], ["H", 0.8333, 0.5, 0.3401], ["H", 0.0, 0.8333, 0.3401], ["H", 0.0, 0.3333, 0.3401], ["Si", 0.0051, 0.5039, 0.9997], ["Si", 0.1726, 0.8362, 0.999], ["Si", 0.9978, 0.0016, 0.9981], ["Si", 0.1662, 0.337, 0.0005], ["Si", 0.3385, 0.6706, 0.0009], ["Si", 0.3309, 0.167, 0.9992], ["Si", 0.4986, 0.4992, 0.9989], ["Si", 0.6677, 0.8307, 0.0], ["Si", 0.5017, 0.0068, 0.0003], ["Si", 0.6642, 0.3335, 0.9988], ["Si", 0.8345, 0.6676, 0.9982], ["Si", 0.8316, 0.1674, 0.0004], ["C", 0.1698, 0.6691, 0.0136], ["C", 0.3339, 0.0029, 0.0137], ["C", 0.1649, 0.1678, 0.0126], ["C", 0.3343, 0.5018, 0.0137], ["C", 0.5033, 0.8382, 0.0132], ["C", 0.4987, 0.3329, 0.0129], ["C", 0.6672, 0.6646, 0.0133], ["C", 0.833, 0.0004, 0.0133], ["C", 0.6674, 0.1704, 0.0138], ["C", 0.8344, 0.5005, 0.0119], ["C", 0.0023, 0.8354, 0.0117], ["C", 0.9992, 0.3349, 0.0136], ["Si", 0.167, 0.6671, 0.0548], ["Si", 0.3332, 0.0006, 0.0547], ["Si", 0.1662, 0.1665, 0.0543], ["Si", 0.3337, 0.5003, 0.0548], ["Si", 0.5007, 0.8344, 0.0547], ["Si", 0.4999, 0.3332, 0.0544], ["Si", 0.6669, 0.6661, 0.0544], ["Si", 0.8335, 0.9999, 0.0546], ["Si", 0.6667, 0.1675, 0.0548], ["Si", 0.8333, 0.5, 0.0541], ["Si", 0.0003, 0.8338, 0.0539], ["Si", 0.9998, 0.3337, 0.0548], ["C", 0.1667, 0.5, 0.0684], ["C", 0.3333, 0.8333, 0.0684], ["C", 0.1667, 1.0, 0.0684], ["C", 0.3333, 0.3333, 0.0684], ["C", 0.5, 0.6667, 0.0684], ["C", 0.5, 0.1667, 0.0684], ["C", 0.6667, 0.5, 0.0684], ["C", 0.8333, 0.8333, 0.0684], ["C", 0.6667, 1.0, 0.0684], ["C", 0.8333, 0.3333, 0.0684], ["C", 0.0, 0.6667, 0.0684], ["C", 0.0, 0.1667, 0.0684], ["Si", 0.1667, 0.5, 0.1096], ["Si", 0.3333, 0.8333, 0.1096], ["Si", 0.1667, 1.0, 0.1096], ["Si", 0.3333, 0.3333, 0.1096], ["Si", 0.5, 0.6667, 0.1096], ["Si", 0.5, 0.1667, 0.1096], ["Si", 0.6667, 0.5, 0.1096], ["Si", 0.8333, 0.8333, 0.1096], ["Si", 0.6667, 1.0, 0.1096], ["Si", 0.8333, 0.3333, 0.1096], ["Si", 0.0, 0.6667, 0.1096], ["Si", 0.0, 0.1667, 0.1096], ["C", 0.1667, 0.6667, 0.1233], ["C", 0.3333, 0.0, 0.1233], ["C", 0.1667, 0.1667, 0.1233], ["C", 0.3333, 0.5, 0.1233], ["C", 0.5, 0.8333, 0.1233], ["C", 0.5, 0.3333, 0.1233], ["C", 0.6667, 0.6667, 0.1233], ["C", 0.8333, 0.0, 0.1233], ["C", 0.6667, 0.1667, 0.1233], ["C", 0.8333, 0.5, 0.1233], ["C", 0.0, 0.8333, 0.1233], ["C", 0.0, 0.3333, 0.1233], ["Si", 0.1667, 0.6667, 0.1644], ["Si", 0.3333, 0.0, 0.1644], ["Si", 0.1667, 0.1667, 0.1644], ["Si", 0.3333, 0.5, 0.1644], ["Si", 0.5, 0.8333, 0.1644], ["Si", 0.5, 0.3333, 0.1644], ["Si", 0.6667, 0.6667, 0.1644], ["Si", 0.8333, 0.0, 0.1644], ["Si", 0.6667, 0.1667, 0.1644], ["Si", 0.8333, 0.5, 0.1644], ["Si", 0.0, 0.8333, 0.1644], ["Si", 0.0, 0.3333, 0.1644], ["C", 1.0, 0.5, 0.1779], ["C", 0.1667, 0.8333, 0.1779], ["C", 0.0, 0.0, 0.1779], ["C", 0.1667, 0.3333, 0.1779], ["C", 0.3333, 0.6667, 0.1779], ["C", 0.3333, 0.1667, 0.1779], ["C", 0.5, 0.5, 0.1779], ["C", 0.6667, 0.8333, 0.1779], ["C", 0.5, 1.0, 0.1779], ["C", 0.6667, 0.3333, 0.1779], ["C", 0.8333, 0.6667, 0.1779], ["C", 0.8333, 0.1667, 0.1779], ["Si", 1.0, 0.5, 0.2191], ["Si", 0.1667, 0.8333, 0.2191], ["Si", 0.0, 0.0, 0.2191], ["Si", 0.1667, 0.3333, 0.2191], ["Si", 0.3333, 0.6667, 0.2191], ["Si", 0.3333, 0.1667, 0.2191], ["Si", 0.5, 0.5, 0.2191], ["Si", 0.6667, 0.8333, 0.2191], ["Si", 0.5, 1.0, 0.2191], ["Si", 0.6667, 0.3333, 0.2191], ["Si", 0.8333, 0.6667, 0.2191], ["Si", 0.8333, 0.1667, 0.2191], ["C", 0.1667, 0.6667, 0.2329], ["C", 0.3333, 0.0, 0.2329], ["C", 0.1667, 0.1667, 0.2329], ["C", 0.3333, 0.5, 0.2329], ["C", 0.5, 0.8333, 0.2329], ["C", 0.5, 0.3333, 0.2329], ["C", 0.6667, 0.6667, 0.2329], ["C", 0.8333, 0.0, 0.2329], ["C", 0.6667, 0.1667, 0.2329], ["C", 0.8333, 0.5, 0.2329], ["C", 0.0, 0.8333, 0.2329], ["C", 0.0, 0.3333, 0.2329], ["H", 0.1667, 0.6667, 0.2561], ["H", 0.3333, 0.0, 0.2561], ["H", 0.1667, 0.1667, 0.2561], ["H", 0.3333, 0.5, 0.2561], ["H", 0.5, 0.8333, 0.2561], ["H", 0.5, 0.3333, 0.2561], ["H", 0.6667, 0.6667, 0.2561], ["H", 0.8333, 0.0, 0.2561], ["H", 0.6667, 0.1667, 0.2561], ["H", 0.8333, 0.5, 0.2561], ["H", 0.0, 0.8333, 0.2561], ["H", 0.0, 0.3333, 0.2561], ["O", 0.0089, 0.442, 0.7613], ["O", 0.5793, 0.9144, 0.7391], ["O", 0.6738, 0.7076, 0.6879], ["Sc", 0.3735, 0.8218, 0.7248], ["O", 0.0293, 0.7586, 0.7584], ["O", 0.8103, 0.9979, 0.6837], ["O", 0.3854, 0.5022, 0.6881], ["O", 0.3241, 0.1641, 0.9631], ["O", 0.4072, 0.3109, 0.8428], ["O", 0.74, 0.0523, 0.8579], ["Sc", 0.8999, 0.0178, 0.8773], ["Sc", 0.495, 0.6687, 0.6617], ["O", 0.6223, 0.9143, 0.8022], ["O", 0.7785, 0.5423, 0.7293], ["Sc", 0.5034, 0.0188, 0.8134], ["O", 0.0961, 0.8214, 0.8724], ["La", 0.1644, 0.5288, 0.7962], ["La", 0.7568, 0.399, 0.6635], ["O", 0.3367, 0.1748, 0.6316], ["O", 0.8702, 0.913, 0.7527], ["O", 0.4311, 0.593, 0.8056], ["O", 0.4705, 0.3557, 0.7457], ["La", 0.5228, 0.3916, 0.7948], ["O", 0.3737, 0.9909, 0.9098], ["Sc", 0.3607, 0.3395, 0.6618], ["Sc", 0.559, 0.5153, 0.7151], ["O", 0.8493, 0.8758, 0.9097], ["O", 0.1921, 0.8362, 0.9636], ["O", 0.0017, 0.2753, 0.8173], ["Sc", 0.4751, 0.1738, 0.935], ["O", 0.3485, 0.6773, 0.9646], ["O", 0.862, 0.8832, 0.8417], ["Sc", 0.195, 0.9153, 0.7818], ["O", 0.7452, 0.6193, 0.8011], ["O", 0.2308, 0.4264, 0.9059], ["Sc", 0.7226, 0.874, 0.7206], ["O", 0.5095, 0.1657, 0.7877], ["O", 0.6151, 0.6739, 0.7464], ["Sc", 0.8149, 0.6966, 0.7612], ["O", 0.6426, 0.2254, 0.9016], ["La", 0.6468, 0.6255, 0.9283], ["O", 0.4596, 0.8167, 0.6833], ["Sc", 0.8385, 0.8302, 0.6598], ["O", 0.8236, 0.1657, 0.9646], ["Sc", 0.3558, 0.3966, 0.8773], ["Sc", 0.2001, 0.5251, 0.9397], ["La", 0.9062, 0.3141, 0.8561], ["O", 0.2842, 0.8775, 0.8151], ["O", 0.3091, 0.9625, 0.7454], ["Sc", 0.1847, 0.0119, 0.6593], ["O", 0.491, 0.11, 0.8514], ["O", 0.1827, 0.179, 0.6806], ["La", 0.8396, 0.3504, 0.9313], ["O", 0.8365, 0.6651, 0.9623], ["O", 0.3403, 0.6626, 0.6313], ["Sc", 0.5713, 0.3086, 0.8693], ["O", 0.9989, 0.9973, 0.6326], ["O", 0.1708, 0.8456, 0.6311], ["O", 0.3005, 0.9879, 0.691], ["O", 0.0073, 0.8507, 0.6827], ["La", 0.2334, 0.0527, 0.8482], ["La", 0.1702, 0.6719, 0.6626], ["La", 0.1591, 0.1925, 0.9296], ["O", 0.4293, 0.8207, 0.8603], ["Sc", 0.5161, 0.7481, 0.773], ["O", 0.5585, 0.5664, 0.8761], ["O", 0.1545, 0.7076, 0.7119], ["O", 0.1202, 0.1496, 0.8761], ["O", 0.8252, 0.6647, 0.6329], ["La", 0.0249, 0.7787, 0.9261], ["O", 0.5364, 0.3571, 0.6854], ["La", 0.4972, 0.1773, 0.7237], ["O", 0.9632, 0.4433, 0.6899], ["La", 0.8716, 0.651, 0.85], ["O", 0.5067, 0.0076, 0.6311], ["O", 0.1745, 0.3363, 0.633], ["Sc", 0.631, 0.0108, 0.663], ["O", 0.4948, 0.5045, 0.632], ["Sc", 0.7825, 0.9915, 0.9383], ["O", 0.4988, 0.0219, 0.9645], ["O", 0.6635, 0.8337, 0.6331], ["La", 0.9089, 0.0381, 0.7995], ["La", 0.003, 0.2336, 0.672], ["O", 0.6543, 0.3233, 0.9623], ["O", 0.7449, 0.3991, 0.8443], ["Sc", 0.9701, 0.5357, 0.7301], ["Sc", 0.5587, 0.0136, 0.8834], ["O", 0.1297, 0.038, 0.8018], ["O", 0.1639, 0.349, 0.9647], ["O", 0.9895, 0.0073, 0.962], ["O", 0.4933, 0.4954, 0.9636], ["O", 0.6635, 0.1793, 0.6865], ["O", 0.2011, 0.6807, 0.9129], ["O", 0.8197, 0.17, 0.6336], ["O", 0.3215, 0.6919, 0.7593], ["O", 0.9881, 0.499, 0.6316], ["Sc", 0.1249, 0.8761, 0.718], ["Sc", 0.3867, 0.8531, 0.9377], ["O", 0.0709, 0.5665, 0.8447], ["O", 0.6712, 0.8214, 0.9646], ["O", 0.5827, 0.9045, 0.9168], ["O", 0.9037, 0.1709, 0.9084], ["Sc", 0.2185, 0.7281, 0.8696], ["La", 0.5895, 0.7552, 0.8428], ["O", 0.416, 0.2877, 0.9041], ["O", 0.0213, 0.5092, 0.9634], ["O", 0.8374, 0.5697, 0.9027]]}, "structure_after_r2scan": {"lattice_angstrom": [[9.228, 5.328, 0.0], [-9.228, 5.328, 0.0], [0.0, 0.0, 45.961]], "sites_fractional": [["Si", 0.998, 0.4976, 0.5974], ["Si", 0.1655, 0.8355, 0.5959], ["Si", 0.9985, 0.9997, 0.5967], ["Si", 0.168, 0.3343, 0.5977], ["Si", 0.3353, 0.6656, 0.596], ["Si", 0.3311, 0.1651, 0.5963], ["Si", 0.4996, 0.5039, 0.5968], ["Si", 0.6652, 0.8342, 0.5971], ["Si", 0.496, 0.998, 0.5966], ["Si", 0.6649, 0.332, 0.588], ["Si", 0.8306, 0.6672, 0.5978], ["Si", 0.8325, 0.1661, 0.5976], ["C", 0.1657, 0.666, 0.5836], ["C", 0.3326, 0.0008, 0.5823], ["C", 0.1655, 0.1666, 0.583], ["C", 0.3328, 0.4988, 0.5823], ["C", 0.4999, 0.8338, 0.5825], ["C", 0.4983, 0.3344, 0.5829], ["C", 0.6662, 0.6679, 0.583], ["C", 0.8319, 0.0003, 0.5832], ["C", 0.6657, 0.1653, 0.5825], ["C", 0.8326, 0.5009, 0.583], ["C", 0.9972, 0.832, 0.5828], ["C", 0.9993, 0.3325, 0.5837], ["Si", 0.1668, 0.6662, 0.5421], ["Si", 0.3326, 0.9996, 0.5416], ["Si", 0.1658, 0.1661, 0.5419], ["Si", 0.3331, 0.4999, 0.5417], ["Si", 0.4998, 0.833, 0.5417], ["Si", 0.4988, 0.3335, 0.5408], ["Si", 0.6666, 0.6677, 0.542], ["Si", 0.8334, 0.0, 0.542], ["Si", 0.6667, 0.1656, 0.5408], ["Si", 0.8339, 0.5009, 0.5409], ["Si", 0.999, 0.8333, 0.5419], ["Si", 0.0005, 0.333, 0.5422], ["C", 0.1667, 0.5, 0.5279], ["C", 0.3333, 0.8333, 0.5279], ["C", 0.1667, 1.0, 0.5279], ["C", 0.3333, 0.3333, 0.5279], ["C", 0.5, 0.6667, 0.5279], ["C", 0.5, 0.1667, 0.5279], ["C", 0.6667, 0.5, 0.5279], ["C", 0.8333, 0.8333, 0.5279], ["C", 0.6667, 1.0, 0.5279], ["C", 0.8333, 0.3333, 0.5279], ["C", 0.0, 0.6667, 0.5279], ["C", 0.0, 0.1667, 0.5279], ["Si", 0.1667, 0.5, 0.4867], ["Si", 0.3333, 0.8333, 0.4867], ["Si", 0.1667, 1.0, 0.4867], ["Si", 0.3333, 0.3333, 0.4867], ["Si", 0.5, 0.6667, 0.4867], ["Si", 0.5, 0.1667, 0.4867], ["Si", 0.6667, 0.5, 0.4867], ["Si", 0.8333, 0.8333, 0.4867], ["Si", 0.6667, 1.0, 0.4867], ["Si", 0.8333, 0.3333, 0.4867], ["Si", 0.0, 0.6667, 0.4867], ["Si", 0.0, 0.1667, 0.4867], ["C", 0.1667, 0.6667, 0.473], ["C", 0.3333, 0.0, 0.473], ["C", 0.1667, 0.1667, 0.473], ["C", 0.3333, 0.5, 0.473], ["C", 0.5, 0.8333, 0.473], ["C", 0.5, 0.3333, 0.473], ["C", 0.6667, 0.6667, 0.473], ["C", 0.8333, 0.0, 0.473], ["C", 0.6667, 0.1667, 0.473], ["C", 0.8333, 0.5, 0.473], ["C", 0.0, 0.8333, 0.473], ["C", 0.0, 0.3333, 0.473], ["Si", 0.1667, 0.6667, 0.4319], ["Si", 0.3333, 0.0, 0.4319], ["Si", 0.1667, 0.1667, 0.4319], ["Si", 0.3333, 0.5, 0.4319], ["Si", 0.5, 0.8333, 0.4319], ["Si", 0.5, 0.3333, 0.4319], ["Si", 0.6667, 0.6667, 0.4319], ["Si", 0.8333, 0.0, 0.4319], ["Si", 0.6667, 0.1667, 0.4319], ["Si", 0.8333, 0.5, 0.4319], ["Si", 0.0, 0.8333, 0.4319], ["Si", 0.0, 0.3333, 0.4319], ["C", 1.0, 0.5, 0.4183], ["C", 0.1667, 0.8333, 0.4183], ["C", 0.0, 0.0, 0.4183], ["C", 0.1667, 0.3333, 0.4183], ["C", 0.3333, 0.6667, 0.4183], ["C", 0.3333, 0.1667, 0.4183], ["C", 0.5, 0.5, 0.4183], ["C", 0.6667, 0.8333, 0.4183], ["C", 0.5, 1.0, 0.4183], ["C", 0.6667, 0.3333, 0.4183], ["C", 0.8333, 0.6667, 0.4183], ["C", 0.8333, 0.1667, 0.4183], ["Si", 1.0, 0.5, 0.3771], ["Si", 0.1667, 0.8333, 0.3771], ["Si", 0.0, 0.0, 0.3771], ["Si", 0.1667, 0.3333, 0.3771], ["Si", 0.3333, 0.6667, 0.3771], ["Si", 0.3333, 0.1667, 0.3771], ["Si", 0.5, 0.5, 0.3771], ["Si", 0.6667, 0.8333, 0.3771], ["Si", 0.5, 1.0, 0.3771], ["Si", 0.6667, 0.3333, 0.3771], ["Si", 0.8333, 0.6667, 0.3771], ["Si", 0.8333, 0.1667, 0.3771], ["C", 0.1667, 0.6667, 0.3634], ["C", 0.3333, 0.0, 0.3634], ["C", 0.1667, 0.1667, 0.3634], ["C", 0.3333, 0.5, 0.3634], ["C", 0.5, 0.8333, 0.3634], ["C", 0.5, 0.3333, 0.3634], ["C", 0.6667, 0.6667, 0.3634], ["C", 0.8333, 0.0, 0.3634], ["C", 0.6667, 0.1667, 0.3634], ["C", 0.8333, 0.5, 0.3634], ["C", 0.0, 0.8333, 0.3634], ["C", 0.0, 0.3333, 0.3634], ["H", 0.1667, 0.6667, 0.3401], ["H", 0.3333, 0.0, 0.3401], ["H", 0.1667, 0.1667, 0.3401], ["H", 0.3333, 0.5, 0.3401], ["H", 0.5, 0.8333, 0.3401], ["H", 0.5, 0.3333, 0.3401], ["H", 0.6667, 0.6667, 0.3401], ["H", 0.8333, 0.0, 0.3401], ["H", 0.6667, 0.1667, 0.3401], ["H", 0.8333, 0.5, 0.3401], ["H", 0.0, 0.8333, 0.3401], ["H", 0.0, 0.3333, 0.3401], ["Si", 0.0049, 0.5017, 0.9997], ["Si", 0.1722, 0.8342, 0.9994], ["Si", 0.9981, 0.0002, 0.9987], ["Si", 0.166, 0.3344, 0.0009], ["Si", 0.3375, 0.6676, 0.0016], ["Si", 0.3321, 0.1654, 0.9999], ["Si", 0.4987, 0.4977, 0.9994], ["Si", 0.6677, 0.8286, 0.0007], ["Si", 0.5018, 0.0043, 0.0009], ["Si", 0.6652, 0.3317, 0.999], ["Si", 0.835, 0.6662, 0.9985], ["Si", 0.8312, 0.1649, 0.0007], ["C", 0.1693, 0.6671, 0.0139], ["C", 0.3339, 0.0009, 0.0141], ["C", 0.1658, 0.1664, 0.013], ["C", 0.3341, 0.4996, 0.0141], ["C", 0.5029, 0.8357, 0.0136], ["C", 0.4997, 0.3318, 0.0131], ["C", 0.6675, 0.6629, 0.0137], ["C", 0.833, 0.9988, 0.0138], ["C", 0.6676, 0.1686, 0.0141], ["C", 0.8348, 0.4991, 0.0121], ["C", 0.0024, 0.8341, 0.012], ["C", 0.999, 0.3329, 0.0137], ["Si", 0.1668, 0.6666, 0.0548], ["Si", 0.3331, 0.0002, 0.0548], ["Si", 0.1663, 0.1663, 0.0544], ["Si", 0.3336, 0.4998, 0.0549], ["Si", 0.5006, 0.8339, 0.0548], ["Si", 0.5001, 0.333, 0.0544], ["Si", 0.667, 0.6656, 0.0545], ["Si", 0.8334, 0.9996, 0.0547], ["Si", 0.6667, 0.1672, 0.0549], ["Si", 0.8333, 0.4996, 0.054], ["Si", 0.0003, 0.8336, 0.0539], ["Si", 0.9996, 0.3333, 0.0548], ["C", 0.1667, 0.5, 0.0684], ["C", 0.3333, 0.8333, 0.0684], ["C", 0.1667, 1.0, 0.0684], ["C", 0.3333, 0.3333, 0.0684], ["C", 0.5, 0.6667, 0.0684], ["C", 0.5, 0.1667, 0.0684], ["C", 0.6667, 0.5, 0.0684], ["C", 0.8333, 0.8333, 0.0684], ["C", 0.6667, 1.0, 0.0684], ["C", 0.8333, 0.3333, 0.0684], ["C", 0.0, 0.6667, 0.0684], ["C", 0.0, 0.1667, 0.0684], ["Si", 0.1667, 0.5, 0.1096], ["Si", 0.3333, 0.8333, 0.1096], ["Si", 0.1667, 1.0, 0.1096], ["Si", 0.3333, 0.3333, 0.1096], ["Si", 0.5, 0.6667, 0.1096], ["Si", 0.5, 0.1667, 0.1096], ["Si", 0.6667, 0.5, 0.1096], ["Si", 0.8333, 0.8333, 0.1096], ["Si", 0.6667, 1.0, 0.1096], ["Si", 0.8333, 0.3333, 0.1096], ["Si", 0.0, 0.6667, 0.1096], ["Si", 0.0, 0.1667, 0.1096], ["C", 0.1667, 0.6667, 0.1233], ["C", 0.3333, 0.0, 0.1233], ["C", 0.1667, 0.1667, 0.1233], ["C", 0.3333, 0.5, 0.1233], ["C", 0.5, 0.8333, 0.1233], ["C", 0.5, 0.3333, 0.1233], ["C", 0.6667, 0.6667, 0.1233], ["C", 0.8333, 0.0, 0.1233], ["C", 0.6667, 0.1667, 0.1233], ["C", 0.8333, 0.5, 0.1233], ["C", 0.0, 0.8333, 0.1233], ["C", 0.0, 0.3333, 0.1233], ["Si", 0.1667, 0.6667, 0.1644], ["Si", 0.3333, 0.0, 0.1644], ["Si", 0.1667, 0.1667, 0.1644], ["Si", 0.3333, 0.5, 0.1644], ["Si", 0.5, 0.8333, 0.1644], ["Si", 0.5, 0.3333, 0.1644], ["Si", 0.6667, 0.6667, 0.1644], ["Si", 0.8333, 0.0, 0.1644], ["Si", 0.6667, 0.1667, 0.1644], ["Si", 0.8333, 0.5, 0.1644], ["Si", 0.0, 0.8333, 0.1644], ["Si", 0.0, 0.3333, 0.1644], ["C", 1.0, 0.5, 0.1779], ["C", 0.1667, 0.8333, 0.1779], ["C", 0.0, 0.0, 0.1779], ["C", 0.1667, 0.3333, 0.1779], ["C", 0.3333, 0.6667, 0.1779], ["C", 0.3333, 0.1667, 0.1779], ["C", 0.5, 0.5, 0.1779], ["C", 0.6667, 0.8333, 0.1779], ["C", 0.5, 1.0, 0.1779], ["C", 0.6667, 0.3333, 0.1779], ["C", 0.8333, 0.6667, 0.1779], ["C", 0.8333, 0.1667, 0.1779], ["Si", 1.0, 0.5, 0.2191], ["Si", 0.1667, 0.8333, 0.2191], ["Si", 0.0, 0.0, 0.2191], ["Si", 0.1667, 0.3333, 0.2191], ["Si", 0.3333, 0.6667, 0.2191], ["Si", 0.3333, 0.1667, 0.2191], ["Si", 0.5, 0.5, 0.2191], ["Si", 0.6667, 0.8333, 0.2191], ["Si", 0.5, 1.0, 0.2191], ["Si", 0.6667, 0.3333, 0.2191], ["Si", 0.8333, 0.6667, 0.2191], ["Si", 0.8333, 0.1667, 0.2191], ["C", 0.1667, 0.6667, 0.2329], ["C", 0.3333, 0.0, 0.2329], ["C", 0.1667, 0.1667, 0.2329], ["C", 0.3333, 0.5, 0.2329], ["C", 0.5, 0.8333, 0.2329], ["C", 0.5, 0.3333, 0.2329], ["C", 0.6667, 0.6667, 0.2329], ["C", 0.8333, 0.0, 0.2329], ["C", 0.6667, 0.1667, 0.2329], ["C", 0.8333, 0.5, 0.2329], ["C", 0.0, 0.8333, 0.2329], ["C", 0.0, 0.3333, 0.2329], ["H", 0.1667, 0.6667, 0.2561], ["H", 0.3333, 0.0, 0.2561], ["H", 0.1667, 0.1667, 0.2561], ["H", 0.3333, 0.5, 0.2561], ["H", 0.5, 0.8333, 0.2561], ["H", 0.5, 0.3333, 0.2561], ["H", 0.6667, 0.6667, 0.2561], ["H", 0.8333, 0.0, 0.2561], ["H", 0.6667, 0.1667, 0.2561], ["H", 0.8333, 0.5, 0.2561], ["H", 0.0, 0.8333, 0.2561], ["H", 0.0, 0.3333, 0.2561], ["O", 0.0036, 0.4398, 0.765], ["O", 0.5856, 0.8955, 0.7408], ["O", 0.6753, 0.697, 0.6875], ["Sc", 0.3812, 0.8039, 0.7256], ["O", 0.0395, 0.7482, 0.7559], ["O", 0.8114, 0.9923, 0.6839], ["O", 0.3862, 0.5018, 0.6886], ["O", 0.3272, 0.1613, 0.9639], ["O", 0.4074, 0.2985, 0.8437], ["O", 0.7352, 0.0284, 0.8598], ["Sc", 0.9035, 0.0038, 0.8784], ["Sc", 0.4997, 0.6681, 0.6614], ["O", 0.6131, 0.8896, 0.8035], ["O", 0.7953, 0.5345, 0.7239], ["Sc", 0.4729, 0.9604, 0.8195], ["O", 0.101, 0.8079, 0.8716], ["La", 0.1677, 0.5184, 0.7979], ["La", 0.7776, 0.4338, 0.6706], ["O", 0.3342, 0.1735, 0.6316], ["O", 0.8737, 0.8967, 0.7521], ["O", 0.4393, 0.5678, 0.8057], ["O", 0.4848, 0.3436, 0.7463], ["La", 0.5203, 0.3843, 0.7962], ["O", 0.3761, 0.9837, 0.9116], ["Sc", 0.3544, 0.3382, 0.6607], ["Sc", 0.5494, 0.5033, 0.7147], ["O", 0.8532, 0.8666, 0.9111], ["O", 0.1916, 0.8332, 0.964], ["O", 0.0024, 0.2493, 0.8179], ["Sc", 0.4786, 0.1674, 0.9362], ["O", 0.3464, 0.6708, 0.9655], ["O", 0.8608, 0.8634, 0.8434], ["Sc", 0.222, 0.91, 0.7822], ["O", 0.7514, 0.6018, 0.7994], ["O", 0.2363, 0.4187, 0.9068], ["Sc", 0.7277, 0.8619, 0.7203], ["O", 0.4173, 0.0852, 0.7971], ["O", 0.6226, 0.658, 0.7463], ["Sc", 0.8237, 0.6815, 0.7593], ["O", 0.6452, 0.211, 0.9021], ["La", 0.6474, 0.6191, 0.9292], ["O", 0.4705, 0.8194, 0.6836], ["Sc", 0.84, 0.8296, 0.6597], ["O", 0.8227, 0.1602, 0.965], ["Sc", 0.3583, 0.3858, 0.8784], ["Sc", 0.2027, 0.5186, 0.9401], ["La", 0.8941, 0.2883, 0.855], ["O", 0.26, 0.8044, 0.8141], ["O", 0.3233, 0.9479, 0.743], ["Sc", 0.1774, 0.0121, 0.6588], ["O", 0.4791, 0.0836, 0.8542], ["O", 0.1781, 0.1808, 0.6805], ["La", 0.8423, 0.3433, 0.9313], ["O", 0.8386, 0.6637, 0.9627], ["O", 0.3448, 0.6622, 0.6314], ["Sc", 0.5647, 0.2849, 0.8699], ["O", 0.996, 0.9944, 0.6325], ["O", 0.1684, 0.8465, 0.6312], ["O", 0.299, 0.9943, 0.6892], ["O", 0.0067, 0.8451, 0.6832], ["La", 0.229, 0.041, 0.8464], ["La", 0.1794, 0.6781, 0.6613], ["La", 0.1635, 0.1861, 0.9305], ["O", 0.4321, 0.8113, 0.8591], ["Sc", 0.521, 0.7279, 0.7733], ["O", 0.5565, 0.5592, 0.8778], ["O", 0.1693, 0.7067, 0.7103], ["O", 0.1243, 0.1315, 0.8779], ["O", 0.8242, 0.6603, 0.6332], ["La", 0.0275, 0.7654, 0.9258], ["O", 0.532, 0.353, 0.6844], ["La", 0.4949, 0.1646, 0.718], ["O", 0.9797, 0.4429, 0.6916], ["La", 0.8774, 0.6333, 0.8494], ["O", 0.5036, 0.0038, 0.6313], ["O", 0.1756, 0.3379, 0.6331], ["Sc", 0.638, 0.0127, 0.6618], ["O", 0.4961, 0.5038, 0.6321], ["Sc", 0.7875, 0.9858, 0.9393], ["O", 0.5001, 0.0169, 0.9653], ["O", 0.6651, 0.8329, 0.6332], ["La", 0.9066, 0.0145, 0.7988], ["La", 0.9975, 0.2358, 0.6716], ["O", 0.6577, 0.3208, 0.9626], ["O", 0.7355, 0.3792, 0.8441], ["Sc", 0.9909, 0.5396, 0.7314], ["Sc", 0.5588, 0.9978, 0.8856], ["O", 0.111, 0.9938, 0.8017], ["O", 0.1632, 0.3438, 0.9652], ["O", 0.99, 0.0074, 0.9628], ["O", 0.4924, 0.4933, 0.9641], ["O", 0.678, 0.1876, 0.685], ["O", 0.2046, 0.6736, 0.913], ["O", 0.8192, 0.161, 0.6329], ["O", 0.3253, 0.6664, 0.7589], ["O", 0.9846, 0.496, 0.6326], ["Sc", 0.1336, 0.871, 0.7176], ["Sc", 0.3863, 0.8461, 0.939], ["O", 0.065, 0.5389, 0.8475], ["O", 0.6729, 0.818, 0.9654], ["O", 0.5801, 0.8882, 0.9184], ["O", 0.9066, 0.1601, 0.9084], ["Sc", 0.2177, 0.7106, 0.8691], ["La", 0.5966, 0.741, 0.8442], ["O", 0.4247, 0.2833, 0.9054], ["O", 0.0218, 0.506, 0.9634], ["O", 0.8421, 0.557, 0.9027]]}, "definitions": "The barrier for holes is the channel's valence edge less the insulator's, and that for electrons is the insulator's conduction edge less the channel's. By our own rule, the glass's valence edge passes over one filled level for every 20 anions, which in oxides usually puts it 0.2 to 0.7 eV under the highest, and with nitrogen can put it further. Its conduction edge passes over up to as many empty levels that are spread over fewer than ten atoms.", "run_times": ["r²SCAN and HSE06 on the channel's crystal (8 atoms): 8 s on 16 vCPUs (Intel Xeon).", "melt, quench and vibrations of the glass with PET-MAD, 6 runs (100 atoms): 1,692 to 2,012 s each on 4 vCPUs (AMD EPYC).", "r²SCAN relaxation of the glass in the DFT code, 6 runs (100 atoms): 200 to 399 s each on 16 vCPUs (AMD EPYC, Intel Xeon).", "levels of the glass in the DFT code, once with HSE06 and twice with dielectric-dependent PBE0, 6 runs (100 atoms): 235 to 506 s each on 16 vCPUs (AMD EPYC, Intel Xeon).", "melt and quench of the insulator on the channel with PET-MAD, 10 runs (275 atoms): 928 to 2,354 s each on 16 vCPUs (AMD EPYC, Intel Xeon).", "r²SCAN relaxation of the stack in the DFT code, 10 runs (371 atoms): 235 to 701 s each on 16 vCPUs (AMD EPYC, Intel Xeon)."]}